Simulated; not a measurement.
{"step": "Mo(PhEt)2* → Mo(PhEt)* + PhEt*", "covered_by": "NH*, 8 in the cell, or 4.6 a nm²", "abbreviations": {"PhEt": "ethylbenzene, C8H10"}, "face": "Mo(110)", "about": "Part of a network of reactions for the thermal atomic layer deposition of Mo on itself. The slab was cut from the crystal at rev-vdW-DF2's lattice (a = 3.149 Å), and is 6.7 Å thick, with its lowest 50% of atoms held. In rev-vdW-DF2's tests of this slab with Cl, CO and an adatom, a finer k-mesh than the energies' moved an energy of adsorption by up to 0.03 eV (1.5%), a wider cell (where the site was the same) by 0.02 eV (0.8%), and more held layers by 0.02 eV (0.9%), where the percentages are of those energies' mean size. ", "method": "Plane-wave PAW DFT in our DFT code. rev-vdW-DF2 made the structures and vibrations, from starts that learned potentials proposed, and r²SCAN+rVV10, optB88-vdW and RPBE are single points on those structures. optB88-vdW is close kin to rev-vdW-DF2, so their agreement shows little. RPBE has no dispersion, so it binds large fragments too weakly, to the slab and to each other. A star marks what is adsorbed. Energies are electronic, with no zero-point energy unless they say so. PET-MAD ran with D3 dispersion. The slab is Mo100, with its lowest 50 atoms held, in a cell of 1.75 nm² by 27.5 Å, with a dipole correction. Its k-mesh is 2×2 shifted for structures and 3×3 for energies, which are extrapolated from a Gaussian smearing of 0.2 eV. Each energy had a search for lower electronic states. rev-vdW-DF2's also tested for a magnet, and the other methods have spin only where it found one. In a bond or a structure the slab's atoms are marked (s) and the layer's (l), and z is from the slab's highest atom under the layer alone. Atoms count as bonded within 1.22 times the sum of their covalent radii plus 0.1 Å, and hollows of different stacking aren't told apart. Wavenumbers are with the slab held still, so by the reduced mass the stretch of a bond to one of its atoms is too low, by up to about half where that atom is much the lighter. The layer is held still too, so the stretch of a heavy atom's bond to one of its light atoms can be several times too low. The layer's copies are spectators, and whatever the equation names is added to them. Every structure has that same count, which stay whole on the slab but are arranged anew, and its energy is taken against the layer alone, as its own search arranged it, which needn't be the lowest way. What is added can squeeze the spectators into the rest of a small cell, which can cost more than on a wide face at this coverage. Only a metal atom that is added, bare or in a complex, may bond to spectators, and not if one of its ligands is their like. Any other bond to one counts as another species, and so as another step. Whether such a layer would form, or last at a process's temperature, isn't tested here. Each reactant and product is at its lowest found, in a cell of its own with the whole layer. But Mo(PhEt)2* was sought by landing the free molecule, so a lower form may lie behind a barrier. A path may pass through such a form, and the values still count from the given one.", "the_layer_alone_in_rev-vdW-DF2": {"copies_by_their_bonds": {"N to 3 Mo": 6, "N to 4 Mo": 2}}, "search": "The learned potential PET-MAD began 64 scans, tried tops in 128 further arrangements of the spectators, and refined the lowest. Another search began from a low pose of Mo(PhEt)2* that DFT had relaxed. DFT tried only the lowest few paths, and a lower one may exist. Moves between sites, of the spectators too, are taken to be faster than the step.", "known_errors": ["Against 15 barriers of small molecules on Ru, Rh, Ir and NiAl, derived from measurements (three are those of functionals that match molecular beams, one of them RPBE), the mean absolute error was 0.41 eV (46% of the mean size) in rev-vdW-DF2, 0.50 (55%) in r²SCAN+rVV10, 0.35 (39%) in optB88-vdW and 0.16 (18%) in RPBE. On average rev-vdW-DF2 put the 7 from the gas 0.56 eV (77%) too low, the 5 splittings on the surface 0.29 eV (31%) too low and the 3 recombinations 0.28 eV (22%) too high. In rev-vdW-DF2, 29 differences between them of over 0.2 eV (0.87 on average) were 58% off, and 86% had the right sign. So rev-vdW-DF2 missed our pass mark (0.2 eV and 25%, with differences under 50% off and 85% right in sign). RPBE met it. Trends between faces are barely tested. No measured case had a halogen, a precursor or a large ligand, or was on Mo or a silicide.", "In all 26 whole reactions that were checked against tabulated enthalpies (of metal halides, carbonyls and RuO₄), all four methods put the way from the gaseous precursor to the film too far uphill, by a mean 1.6 to 1.9 eV a molecule (47% to 57% of the mean size). Their spread doesn't show this error, and how it's shared among the steps is unknown.", "That check is of clean faces. Among spectators only two values were checked, water's binding among O on Ru and CO's barrier to burning among O on Rh (with 0.44 of a layer, against the measured 0.5), and the mean absolute error was 0.18 eV (20% of the mean size) in rev-vdW-DF2, 0.33 (37%) in r²SCAN+rVV10, 0.18 (21%) in optB88-vdW and 0.27 (30%) in RPBE. These are too few for a pass.", "A lower arrangement may exist. A fragment that is no step's reactant has seldom had such a start.", "It found one for 1 of the 2 that had none.", "In 14 random cases with no spin in the narrower cells, VASP's r²SCAN+rVV10 gave the saddles' heights over their two ends within 0.008 eV of this program's on average (1.0% of their mean size), and 0.04 eV at worst."], "outcome": "On the lowest proposed path DFT couldn't converge this step's saddle, so the barrier is only an estimate, which may be too high or too low. The top is no stationary point: DFT relaxed it with its reacting coordinates held where PET-MAD's path was highest, and with springs on any other bond within the adsorbate that was about to part. Its distances from the slab were held too, as a first relaxation slid away from that point or was otherwise unsound. ", "in_rev-vdW-DF2": {"apart": {"Mo(PhEt)2*": "C to 1 Mo (×3); C to 3 Mo; C to 2 Mo"}, "at_the_top": {"bonds_to_the_slab_Å": {"C10–Mo(s)": [2.23], "C12–Mo(s)": [2.46, 2.48, 2.64], "C14–Mo(s)": [2.14], "C16–Mo(s)": [2.34, 2.44], "C18–Mo(s)": [2.29]}, "own_bonds_Å": {"C2–C6": 1.52, "C6–C9": 1.51, "C9–C10": 1.43, "C10–C12": 1.47, "C12–C14": 1.47, "Mo1–C16": 2.48, "C14–C16": 1.47, "Mo1–H17": 2.1, "C16–H17": 1.14, "Mo1–C18": 2.19, "C9–C18": 1.45, "C16–C18": 1.5, "C18–H19": 1.15, "C20–C24": 1.52, "Mo1–C27": 2.21, "C24–C27": 1.51, "Mo1–C28": 2.2, "C27–C28": 1.44, "Mo1–C30": 2.23, "C28–C30": 1.43, "Mo1–C32": 2.21, "C30–C32": 1.43, "Mo1–C34": 2.2, "C32–C34": 1.43, "Mo1–C36": 2.2, "C27–C36": 1.43, "C34–C36": 1.43}, "bader_charge_e": -1.13, "bader_charges_e": {"Mo1": 1.03, "C2": 0.01, "C6": 0.04, "C9": -0.08, "C10": -0.19, "C12": -0.28, "C14": -0.2, "C16": -0.38, "C18": -0.41, "C20": 0.02, "C24": 0.07, "C27": -0.12, "C28": -0.16, "C30": -0.14, "C32": -0.14, "C34": -0.14, "C36": -0.14}, "work_function_eV": {"the_layer_alone": 3.69, "with_it": 3.35}, "to_the_nearest_spectators_Å": ["H37–H(l) 1.89", "H33–H(l) 2.15", "H35–H(l) 2.43"], "structure_Å": "Mo1 0.00 0.00 3.81; C2 2.76 2.59 3.32; H3 3.10 1.98 2.45; H4 2.43 1.89 4.11; H5 3.64 3.14 3.68; C6 1.66 3.56 2.94; H7 2.08 4.32 2.23; H8 1.38 4.18 3.82; C9 0.38 2.98 2.37; C10 -0.74 3.86 2.23; H11 -0.70 4.84 2.71; C12 -2.04 3.30 1.84; H13 -2.91 3.95 2.13; C14 -2.31 1.86 2.04; H15 -3.11 1.55 2.71; C16 -1.13 1.00 1.84; H17 -1.29 -0.08 2.15; C18 0.20 1.55 2.28; H19 1.13 0.89 2.13; C20 -3.78 -1.17 4.54; H21 -3.77 -2.24 4.28; H22 -4.79 -0.92 4.89; H23 -3.60 -0.58 3.62; C24 -2.75 -0.84 5.62; H25 -2.87 0.21 5.94; H26 -2.97 -1.45 6.52; C27 -1.30 -1.06 5.25; C28 -0.29 -0.32 5.96; H29 -0.60 0.43 6.68; C30 1.10 -0.50 5.68; H31 1.85 0.10 6.20; C32 1.49 -1.40 4.64; H33 2.55 -1.47 4.37; C34 0.51 -2.14 3.91; H35 0.79 -2.76 3.07; C36 -0.88 -1.97 4.23; H37 -1.61 -2.53 3.66; Mo(s) -0.57 4.11 0.02; Mo(s) -2.37 1.52 -0.08; Mo(s) -3.30 4.12 -0.11; Mo(s) 0.36 1.53 -0.01; H(l) -2.75 -2.09 2.20; H(l) 2.63 -1.84 2.25; H(l) 1.25 -4.93 2.08"}}, "notes": ["The clean face's top is no saddle.", "In RPBE the reactant lies above the free molecule at this structure, so barriers and rates from that state mean little there."], "doubts": ["The barrier to getting through the layer from the gas has no estimate here, and may be what limits this step."], "run_times": ["a search for a fragment's layers with the learned potential PET-MAD (158 atoms): 1,638 s on 16 vCPUs (AMD EPYC).", "anneals by molecular dynamics, and relaxations with a learned potential, and not DFT (116 atoms): 90 s on one shared H100.", "relaxations with a learned potential, and not DFT (116 atoms): 1 s on one shared H100.", "rev-vdW-DF2 relaxation of a slab in our DFT code, 4 runs (116 atoms): 128 to 155 s each on 16 vCPUs (AMD EPYC).", "rev-vdW-DF2 single point on a slab in our DFT code, with a search for lower electronic states, 2 runs (116 atoms): 69 to 354 s each on 16 vCPUs (AMD EPYC, Intel Xeon).", "a search for a fragment's poses with the learned potential PET-MAD (137 atoms): 719 s on 16 vCPUs (AMD EPYC).", "a search for a step's saddles with the learned potential PET-MAD, 3 runs (137 to 153 atoms): 5,481 to 10,527 s each on 16 vCPUs (AMD EPYC, Intel Xeon).", "a search for a fragment's poses among spectators with the learned potential PET-MAD (153 atoms): 634 s on 16 vCPUs (AMD EPYC).", "rev-vdW-DF2 search for a saddle and its ends in our DFT code, with the learned potential PET-MAD choosing the steps, 2 runs (153 atoms): 14,254 to 38,575 s each on 16 vCPUs (Intel Xeon).", "a run of our DFT code that needed more memory, 2 runs (116 to 153 atoms): 274 to 528 s each on 16 vCPUs (AMD EPYC, Intel Xeon).", "rev-vdW-DF2 single point on a slab in our DFT code, with a search for lower electronic states, 2 runs (116 to 153 atoms): 321 to 814 s each on 32 vCPUs (AMD EPYC, Intel Xeon).", "r²SCAN+rVV10 single point on a slab in our DFT code, with a search for lower electronic states, 2 runs (116 to 153 atoms): 597 to 650 s each on 16 vCPUs (Intel Xeon).", "optB88-vdW single point on a slab in our DFT code, with a search for lower electronic states, 2 runs (116 to 153 atoms): 120 to 193 s each on 16 vCPUs (AMD EPYC, Intel Xeon).", "RPBE single point on a slab in our DFT code, with a search for lower electronic states, 2 runs (116 to 153 atoms): 95 to 281 s each on 16 vCPUs (AMD EPYC, Intel Xeon).", "rev-vdW-DF2 relaxation of a held top in our DFT code, with the learned potential PET-MAD choosing the steps, 2 runs (153 atoms): 385 to 862 s each on 16 vCPUs (Intel Xeon).", "rev-vdW-DF2 force constants of an adsorbate by finite differences in our DFT code, 7 runs (153 atoms): 1,205 to 5,413 s each on 16 vCPUs (AMD EPYC, Intel Xeon)."]}